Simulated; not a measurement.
{"guest": "S", "face": "tetragonal WSi₂(112)", "about": "S in place of Si, from the face inwards. That bears on whether it gathers at the face of a growing film of WSi2, or is buried in it. The face was cut from the crystal with a = 3.23, c = 7.86 Å, with Si outermost. Its outer atoms shift off their symmetric places, in patterns that lie within 0.02 eV a cell of one another.", "method": "Plane-wave PAW DFT in VASP 6.6.1, with its usual datasets at 450 eV. rev-vdW-DF2 made the structures, from the proposals of the learned potential PET-MAD. RPBE, BEEF-vdW and r²SCAN+rVV10 are single points on those, with all lengths scaled to each one's own lattice. The face is an ideal one, in a small cell with no other defect, and energies are electronic unless they say otherwise. The slab is W20Si48, 10.4 Å thick with its lowest 20 atoms held, in a cell of 0.83 nm² by 24 Å. Its k-mesh is 3×2 shifted for structures and 4×4 shifted for energies, which are extrapolated from a Gaussian smearing of 0.2 eV, and have a dipole correction. The slab's runs have no spin, and each state was tested for a magnet from one start in rev-vdW-DF2. Against rev-vdW-DF2's, lengths are +0.5% in RPBE, +0.0% in BEEF-vdW, -0.6% in r²SCAN+rVV10. The guest is counted from H2S less H2, in the gas, and the atom that it replaces from solid Si, which needn't be in equilibrium with this compound.", "search": "One Si atom was replaced in each of 4 of its planes. At each site, PET-MAD relaxed 32 starts up to 1.5 Å off the site, and DFT the lowest one or two that stayed within 2.4 Å of it and left the other atoms on theirs. Any structure in which whole planes of the film had slid was set aside, even if lower, since these values are for the unfaulted film. The guest may be lower between the atoms, on top of the face, or where a neighbour has filled the site, none of which is sought here, and nor is any barrier.", "known_errors": ["Our check against measurements, mostly quoted ones, had only lone atoms in pure metals, with no halogen and only two on a lattice site. It added the interstitials' zero-point energies. For the deepest H's energy against the enthalpy of solution in the bulk, in 14 cases (H), rev-vdW-DF2 was off by a mean 0.11 eV (24% of their mean size), and by 21% in the changes between them, which met our mark. The first figure is 42% in RPBE, 52% in BEEF-vdW and 23% in r²SCAN+rVV10. For the face's state against the deepest, beside the enthalpy of segregation, in 15 cases (C, S, Si and H), rev-vdW-DF2 was off by a mean 0.29 eV (23% of their mean size), and by 56% in the changes between them, which missed our mark. The first figure is 25% in RPBE, 25% in BEEF-vdW and 30% in r²SCAN+rVV10. Those on a lattice site were off by 0.70 eV (50%) and 0.75 eV (79%), against measurements that we had marked beforehand as weak.", "In random samples, the differences between a case's states and tops moved by a mean 0.01 eV (1% of their mean size) and at most 0.10 eV, in 174 cases, with two more k-points each way in rev-vdW-DF2. Lone atoms' formation energies then moved by a mean 0.01 eV (1% of their mean size) and at most 0.14 eV, in 171 cases. The Bader charges' grid wasn't tested.", "Our DFT code, a second code with its own datasets, differed on the energies between states and tops by a mean 0.02 eV (1% of their mean size) and at most 0.14 eV, in 122 cases, and in r²SCAN+rVV10 by a mean 0.02 eV (1% of their mean size) and at most 0.15 eV, in 122 cases. It didn't repeat the formation energies.", "On lattice sites, a larger slab moved those differences in rev-vdW-DF2 by a mean 0.11 eV (13% of their mean size) and at most 0.53 eV, in 18 cases, and the formation energies by a mean 0.09 eV (5% of their mean size) and at most 0.59 eV, in 20 cases.", "Between the atoms, a larger slab moved those differences in rev-vdW-DF2 by a mean 0.08 eV (4% of their mean size) and at most 0.37 eV, in 9 cases, and the formation energies by a mean 0.05 eV (4% of their mean size) and at most 0.20 eV, in 9 cases.", "With three times the starts, on the same potential, 1 of 119 states and 1 of 15 tops were new or over 0.05 eV lower."], "sites": [{"site_under_the_outermost_atoms_Å": 0.0, "the_guest_lies": "beside or over the vacancy, rather than in it", "formation_energy_eV": {"rev-vdW-DF2": -0.63, "RPBE": -0.27, "BEEF-vdW": -0.57, "r²SCAN+rVV10": -0.61, "range": "0.36 eV, 69% of their mean size", "signs": "agree"}, "energy_over_that_at_4.4_Å_eV": {"rev-vdW-DF2": -1.5, "RPBE": -1.86, "BEEF-vdW": -1.84, "r²SCAN+rVV10": -1.82, "range": "0.36 eV, 21% of their mean size", "signs": "agree"}, "in_rev-vdW-DF2": {"move_off_the_site_Å": 1.55, "height_over_the_clean_face's_outermost_atoms_Å": 0.75, "nearest_neighbours_Å": {"Si": [2.08], "W": [2.48]}, "bader_charge_e": -0.98, "largest_move_of_a_film_atom_Å": 0.34, "it_and_its_neighbours_Å": "S 0.00 0.00 0.75; Si -1.62 0.19 -0.54; W 0.88 1.29 -1.17"}}, {"site_under_the_outermost_atoms_Å": 0.5, "the_guest_lies": "beside or over the vacancy, rather than in it", "formation_energy_eV": {"rev-vdW-DF2": -0.75, "RPBE": -0.3, "BEEF-vdW": -0.64, "r²SCAN+rVV10": -0.7, "range": "0.45 eV, 75% of their mean size", "signs": "agree"}, "energy_over_that_at_4.4_Å_eV": {"rev-vdW-DF2": -1.62, "RPBE": -1.9, "BEEF-vdW": -1.91, "r²SCAN+rVV10": -1.92, "range": "0.30 eV, 16% of their mean size", "signs": "agree"}, "in_rev-vdW-DF2": {"move_off_the_site_Å": 1.64, "height_over_the_clean_face's_outermost_atoms_Å": 0.72, "nearest_neighbours_Å": {"Si": [2.11], "W": [2.5]}, "bader_charge_e": -0.99, "largest_move_of_a_film_atom_Å": 0.41, "it_and_its_neighbours_Å": "S 0.00 0.00 0.72; Si -1.48 -1.35 0.06; W -1.22 1.07 -1.19"}}, {"site_under_the_outermost_atoms_Å": 2.5, "the_guest_lies": "in the site", "formation_energy_eV": {"rev-vdW-DF2": 0.76, "RPBE": 1.53, "BEEF-vdW": 1.19, "r²SCAN+rVV10": 1.17, "range": "0.77 eV, 66% of their mean size", "signs": "agree"}, "energy_over_that_at_4.4_Å_eV": {"rev-vdW-DF2": -0.11, "RPBE": -0.07, "BEEF-vdW": -0.08, "r²SCAN+rVV10": -0.05, "range": "0.06 eV, of values near zero", "signs": "agree"}, "in_rev-vdW-DF2": {"move_off_the_site_Å": 0.05, "height_over_the_clean_face's_outermost_atoms_Å": -2.52, "nearest_neighbours_Å": {"W": [2.53, 2.55, 2.55, 2.55, 2.66], "Si": [2.63, 2.68, 2.72, 2.76, 2.76]}, "bader_charge_e": -0.83, "largest_move_of_a_film_atom_Å": 0.19, "it_and_its_neighbours_Å": "S 0.00 0.00 -2.52; W 0.00 2.18 -1.24; W 2.24 1.07 -3.13; W -2.24 1.07 -3.13; W 0.00 -0.03 -5.08; Si 0.00 2.30 -3.82; W 0.00 -2.32 -1.24; Si 0.00 -2.35 -3.81; Si 0.00 -0.13 0.19; Si 2.31 -1.16 -1.56; Si -2.31 -1.16 -1.56"}}, {"site_under_the_outermost_atoms_Å": 4.4, "the_guest_lies": "in the site", "formation_energy_eV": {"rev-vdW-DF2": 0.86, "RPBE": 1.6, "BEEF-vdW": 1.27, "r²SCAN+rVV10": 1.22, "range": "0.74 eV, 60% of their mean size", "signs": "agree"}, "in_rev-vdW-DF2": {"move_off_the_site_Å": 0.05, "height_over_the_clean_face's_outermost_atoms_Å": -4.42, "nearest_neighbours_Å": {"W": [2.47, 2.56, 2.59, 2.59, 2.63], "Si": [2.66, 2.72, 2.72, 2.75, 2.97]}, "bader_charge_e": -0.83, "largest_move_of_a_film_atom_Å": 0.15, "it_and_its_neighbours_Å": "S 0.00 0.00 -4.42; W 0.00 2.14 -3.18; W 0.00 -0.05 -6.99; W -2.26 1.07 -5.09; W 2.26 1.07 -5.09; W 0.00 -2.31 -3.16; Si 0.00 2.28 -5.80; Si -2.34 -1.21 -3.75; Si 2.34 -1.21 -3.75; Si 0.00 -2.39 -5.80; Si 0.00 0.00 -1.46"}}], "doubts": ["Some of these results are doubtful; see the notes after them."], "notes_on_the_results": {"doubts": ["The state at 0.5 Å isn't the lowest that was found. A structure with one of the film's atoms moved by over 1.5 Å lies 0.15 eV lower, in rev-vdW-DF2 on the structures' mesh, and such structures weren't sought for themselves."]}, "run_times": ["rev-vdW-DF2 single points on a crystal at several volumes in VASP, 2 runs (2 to 3 atoms): 327 to 395 s each on 16 vCPUs (AMD EPYC, Intel Xeon).", "RPBE single points on a crystal at several volumes in VASP, 2 runs (2 to 3 atoms): 23 to 76 s each on 16 vCPUs (AMD EPYC, Intel Xeon).", "BEEF-vdW single points on a crystal at several volumes in VASP, 2 runs (2 to 3 atoms): 395 to 552 s each on 16 vCPUs (AMD EPYC).", "r²SCAN+rVV10 single points on a crystal at several volumes in VASP, 2 runs (2 to 3 atoms): 250 to 367 s each on 16 vCPUs (AMD EPYC).", "a search with the learned potential PET-MAD, 5 runs (68 atoms): 58 to 108 s each on 16 vCPUs (AMD EPYC).", "rev-vdW-DF2 relaxation of a slab in VASP, with the learned potential PET-MAD choosing the steps, 8 runs (68 atoms): 482 to 837 s each on 16 vCPUs (AMD EPYC, Intel Xeon).", "rev-vdW-DF2 single point on a slab in VASP, with Bader's charges by critic2, 5 runs (68 atoms): 354 to 596 s each on 16 vCPUs (AMD EPYC).", "RPBE, BEEF-vdW and r²SCAN+rVV10 single points on a slab in VASP, 5 runs (68 atoms): 2,079 to 3,207 s each on 16 vCPUs (AMD EPYC).", "rev-vdW-DF2 test for spin in VASP, 5 runs (68 atoms): 895 to 3,489 s each on 16 vCPUs (AMD EPYC, Intel Xeon).", "rev-vdW-DF2 relaxation of a molecule, and its single points in four functionals, in VASP, 2 runs (2 to 3 atoms): 132 to 206 s each on 16 vCPUs (AMD EPYC)."]}